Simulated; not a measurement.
{"formula": "Ti5Ta2Nb4", "space_group": "C2/m", "property": "relaxed structure and formation energy", "method": {"name": "r²SCAN", "program": "dft", "known_error": "On alloys and other crystals with few anions or none in our tests, it missed measured formation enthalpies by 0.05 eV per atom and volumes by 1.5% on average. Its competing phases and elements may have used any of our builds. Put on one zero, their energies agreed within 0.13 meV per atom in nine of ten, but about one magnetic run in fifty ended in another state."}, "notes": ["The values with spin–orbit coupling rest on a further run, with no atom moved and the spins started along c. All the others leave it out.", "The hull is built from a list of measured and predicted phases of these elements, in the same method. Most of those were relaxed by a learned potential and then loosely by DFT, which in a few left the potential's cell as it was.", "In our tests the cohesive energies of 22 transition metals missed by 0.4 eV per atom on average, and a compound carries its elements' errors in proportion.", "The states at the Fermi level are averaged over about 0.1 eV.", "A label such as Ti1 counts that element's sites, in the structure's order.", "The formation energy is relative to ω-Ti (lower in r²SCAN than its usual form), bcc Ta and bcc Nb.", "Our list of phases has no other structure of this formula, so none was compared."], "caution": "Some of these results are doubtful; see the notes after them.", "structure": {"cell": {"a": 16.776, "b": 3.323, "c": 7.218, "beta": 104.04}, "sites": [["Ti", "2a", 0, 0, 0], ["Ti", "4i", 0.1799, 0, 0.9214], ["Ti", "4i", 0.2735, 0, 0.3624], ["Ta", "4i", 0.0906, 0, 0.4539], ["Nb", "4i", 0.3633, 0, 0.8074], ["Nb", "4i", 0.4518, 0, 0.2743]], "relaxed_in": "r²SCAN", "before_relaxation": {"source": "a calculated one from the Alexandria database", "space_group": "C2/m", "cell": {"a": 16.737, "b": 3.323, "c": 7.251, "beta": 104.63}, "sites": [["Ti", "2a", 0, 0, 0], ["Ti", "4i", 0.1798, 0, 0.9266], ["Ti", "4i", 0.2729, 0, 0.3604], ["Ta", "4i", 0.091, 0, 0.4551], ["Nb", "4i", 0.3634, 0, 0.8062], ["Nb", "4i", 0.4506, 0, 0.2723]]}}, "values": {"formation_energy_eV_per_atom": 0.062, "energy_above_hull_meV_per_atom": 65, "cohesive_energy_eV_per_atom": 5.85, "band_gap_eV": 0.0, "states_at_fermi_level_per_eV_per_atom": 1.45, "unenhanced_sommerfeld_coefficient_mJ_per_K2_per_mol_of_atoms": 3.42, "density_g_per_cm3": 8.28, "volume_Å3_per_atom": 17.74, "magnetic_order": "antiferromagnetic", "kind_of_order_is_decided_in_this_method": true, "net_moment_μB_per_formula_unit": 0.0, "formation_energy_with_spin_orbit_eV_per_atom": 0.061, "band_gap_with_spin_orbit_eV": 0.0, "states_at_fermi_level_with_spin_orbit_per_eV_per_atom": 1.45, "dimensions_of_bonding": 3, "is_polar": false, "nearest_neighbours_Å": {"Ta–Nb": 2.76, "Ti–Nb": 2.79, "Ti–Ti": 2.84}, "neighbours": {"Ti1": "8 Nb (4 at 2.85 and 4 at 2.90 Å), 4 Ti (2 at 3.20 and 2 at 3.32 Å) and 2 Ta at 3.26 Å", "Ti2": "5 Nb (2 at 2.79, 2 at 2.85 and 1 at 3.37 Å), 8 Ti at 2.88 to 3.32 Å and 1 Ta at 3.34 Å", "Ti3": "7 Ti at 2.84 to 3.32 Å, 4 Nb (2 at 2.86, 1 at 3.20 and 1 at 3.21 Å) and 3 Ta (2 at 2.87 and 1 at 3.29 Å)", "Ta": "6 Nb (2 at 2.76, 2 at 2.79 and 2 at 2.90 Å), 5 Ti (2 at 2.87 and 3 at 3.26 to 3.34 Å) and 3 Ta (1 at 3.27 and 2 at 3.32 Å)", "Nb1": "2 Ta at 2.76 Å, 8 Ti at 2.79 to 3.37 Å and 4 Nb (1 at 3.29, 2 at 3.32 and 1 at 3.34 Å)", "Nb2": "4 Ta (2 at 2.79 and 2 at 2.90 Å), 5 Ti (4 at 2.85 and 1 at 3.21 Å) and 5 Nb at 3.27 to 3.34 Å"}, "lowest_mixture_of_other_formulas": [{"formula": "Ti", "share_of_atoms": 0.455}, {"formula": "Ta2Nb3", "space_group": "C2/m", "share_of_atoms": 0.374, "formation_energy_eV_per_atom": -0.005, "structure_is_by_analogy": true}, {"formula": "Ta3Nb13", "space_group": "Amm2", "share_of_atoms": 0.171, "formation_energy_eV_per_atom": -0.003, "structure_is_from": "Alexandria"}], "energy_above_that_mixture_meV_per_atom": 65}, "notes_on_the_results": {"notes": ["DFT reaches this structure both by itself and after a learned potential has taken the relaxation's first steps. No distortion of lower symmetry was looked for, except any that an order of spins or orbitals brings, so the crystal may be unstable against one.", "Only some starts reach its moments, and DFT often gives such a metal moments that the real one lacks, so this one's may not be real.", "In its magnetic order, a distortion strains the crystal by up to 0.6% and shifts atoms by up to 0.02 Å, which is averaged out in the structure that is given."]}, "run_times": {"relaxation_and_ground_state": ["The learned potential PET-MAD, first guess at the structure, which DFT may not use (11 atoms): 17 s on 4 vCPUs (AMD EPYC).", "r²SCAN single point, 4 runs (11 atoms): from 19 s (192 k-points, light settings) to 38 s (60 k-points, spin-polarised) on 4 vCPUs (AMD EPYC), summing to 1.8 min.", "r²SCAN single point, 34 runs: from 12 s (11 atoms, 192 k-points, spin-polarised, light settings) to 81 s (22 atoms, 252 k-points, spin-polarised) on 16 vCPUs (AMD EPYC), summing to 16 min.", "r²SCAN relaxation, 9 runs: from 12 s (11 atoms, 225 k-points, 2 steps) to 92 s (11 atoms, 225 k-points, spin-polarised, 11 steps) on 16 vCPUs (AMD EPYC), summing to 7.2 min.", "r²SCAN single point with band energies, 2 runs (22 atoms, 252 k-points, bands at 182 k-points, spin-polarised): 2.0 to 2.5 min each on 16 vCPUs (AMD EPYC).", "r²SCAN single point with density of states (22 atoms, 60 k-points, 480-point k-mesh for the density of states, spin-polarised): 63 s on 16 vCPUs (AMD EPYC).", "r²SCAN+SOC single point with density of states (22 atoms, 60 k-points, 480-point k-mesh for the density of states): 6.7 min on 16 vCPUs (AMD EPYC).", "Together these used 9.7 vCPU-hours."]}}